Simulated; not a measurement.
{"formula": "Rb3Cu2Br2Cl5", "space_group": "I4/mmm", "property": "magnetic ground state among collinear orders", "method": {"name": "r²SCAN+U+rVV10 (U = 3 eV on Cu)", "program": "dft", "known_error": "It can choose the wrong order, or give one to a crystal that really has none, and on three antiferromagnets of divalent Cu in our tests, r²SCAN with a U made the strongest coupling 1.3 to 1.9 times the measured one. Its competing phases and elements may have used any of our builds. Put on one zero, their energies agreed within 0.13 meV per atom in nine of ten, but about one magnetic run in fifty ended in another state."}, "notes": ["The moments are spins alone, and a site's is that within a sphere whose radius is about 0.4 of its atom's shortest bond.", "A label such as Cl2 counts that element's sites, in the structure's order."], "caution": "Some of these results are doubtful; see the notes after them.", "structure": {"cell": {"a": 4.947, "c": 25.52}, "sites": [["Rb", "2a", 0, 0, 0], ["Rb", "4e", 0, 0, 0.1754], ["Cu", "4e", 0, 0, 0.4073], ["Br", "4e", 0, 0, 0.31], ["Cl", "2b", 0, 0, 0.5], ["Cl", "8g", 0, 0.5, 0.0904]], "relaxed_in": "r²SCAN+U+rVV10 (U = 3 eV on Cu)", "starting_structure": "a calculated one from the Alexandria database"}, "values": {"magnetic_order": "antiferromagnetic", "kind_of_order_is_decided_in_this_method": true, "net_moment_μB_per_formula_unit": 0.0, "site_moments_μB": {"Cu": [0.45, -0.45], "Br": [0.09, -0.09], "Cl2": [0.09, -0.09]}, "list_of_orders": [{"order": "the ground state's order (spins opposed in all of the Cu–Cu pairs at 4.80 Å, none at 4.87 Å and all at 8.87 Å)", "energy_meV_per_magnetic_atom": -46}, {"order": "spins opposed in all of the Cu–Cu pairs at 4.80 Å, none at 4.87 Å and none at 8.87 Å", "energy_meV_per_magnetic_atom": -46}, {"order": "spins opposed in all of the Cu–Cu pairs at 4.80 Å, half at 4.87 Å and half at 8.87 Å (0.2 μB on Cu)", "energy_meV_per_magnetic_atom": -12.0}, {"order": "spins opposed in none of the Cu–Cu pairs at 4.80 Å, half at 4.87 Å and half at 8.87 Å (0.2 μB on Cu)", "energy_meV_per_magnetic_atom": -7.2}, {"order": "spins opposed in all of the Cu–Cu pairs at 4.80 Å, all at 4.87 Å and half at 8.87 Å (0.2 μB on Cu)", "energy_meV_per_magnetic_atom": -3.4}, {"order": "no moments", "energy_meV_per_magnetic_atom": 0}]}, "ground_state": {"method": "r²SCAN+U+rVV10", "program": "dft", "energy_above_hull_meV_per_atom": 32}, "notes_on_the_results": {"notes": ["By their coarse meshes of k-points, the list's energies can be several meV off.", "Spins are opposed in all of the Cu–Cu pairs at 4.73 Å and in none at 4.95 Å. The spins form alternating (001) layers, 4.7 to 8.0 Å apart. The pairs that Cl bridges at over 140° are Cu–Cl–Cu at 4.73 Å (180°), all opposed; and Cu–Cl–Cu at 4.95 Å (177°), all parallel.", "This is the lowest state found from ten collinear starts. The list's distances and energies, per Cu, are from rougher runs with fewer k-points, on the structure relaxed from parallel spins. With the two compared states relaxed and with the full k-points, this state lies 28 meV per Cu below the state without moments. The list leaves out further states, from −6.4 up.", "The electrons with a U may settle in several states, and this is the lowest that a search found in this cell.", "The crystal comes out as a metal with its U, which suits insulators: a U favours moments, and an order of charges or orbitals that would open a gap can be missed."]}}